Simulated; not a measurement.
{"title": "Selective deposition: binding and first reactions of AlHMe₂ [hydridodimethylaluminium] on methylated amorphous SiO₂ (a model of SiOCH), with 2.8 Si–CH₃ and 1.4 OH per nm²", "notation": "A star marks what is bound to the surface. Me is methyl.", "series": [{"series": "Selective deposition: AlHMe₂ [hydridodimethylaluminium] on each surface", "what_changes": "the surface"}, {"series": "Selective deposition: each precursor on methylated amorphous SiO₂ (a model of SiOCH), with 2.8 Si–CH₃ and 1.4 OH per nm²", "what_changes": "the precursor"}], "method": {"slab": "The slab was cut from a glass that the learned potential PET-MAD-S 1.6 quenched from the melt, and that r²SCAN+rVV10 relaxed to zero stress. Its lower part is held, and the cut bonds there are capped with H or OH. That potential chose which silanols to condense, and CH₃ then took the place of four of the six OH that were left. One OH lies in the open, and the other is sheltered, on a Si that also bears a CH₃. r²SCAN+rVV10 relaxed that, and found none of a learned potential's annealed forms lower. For this record DFT relaxed all but the 34 held atoms of the slab's 109 (Si₂₉C₄H₂₀O₅₆), in a periodic cell of 12.05 by 12.04 Å at 91° (1.45 nm²) that is 30 Å high.", "dft": "Plane-wave PAW DFT, with a cutoff of 540 eV (around which the plane waves fade out), the Γ point alone, Gaussian smearing of 0.01 eV and a dipole correction. Each gas is one molecule in a box, at the same cutoff. Structures were converged on r²SCAN+rVV10's own forces, to 0.03 eV/Å unless a doubt says otherwise, by our optimiser, in which a learned potential only chooses the next point. Each energy is then a single point with a search for lower electronic states, magnetic ones included. The values in HSE06-D3(BJ), optB88-vdW, rev-vdW-DF2 and ωB97M-V are such single points on r²SCAN+rVV10's structures, and not those methods' own minima or saddles.", "search_for_poses": "Poses of the whole molecule were proposed by the learned potential PET-MAD-S 1.6.0 and another learned potential, from 240 starts and by brief heating. DFT relaxed 6 of the lowest. The bound state is the lowest that stayed whole, of those and of the reactions' own starts, and a lower one may exist.", "search_for_reactions": "The sorts of reaction were chosen by rule, from the molecule's groups and the face's sites. Each was searched with the potential PET-MAD (PET-MAD-S 1.6, learned from r²SCAN without spin), with D3(BJ) added, from many docked starts at a few sites of each kind and from the lowest poses, by climbing from half-made bonds and by driving them. A second search with a learned potential proposed further paths. DFT followed the likeliest paths of the likeliest sorts, going by their tops and by how firmly their products are held. A product is its own path's, and a lower one may lie at another site. A saddle has a negative curvature in DFT, and was followed down on both sides. No barrier was searched for between the gas, the bound state and a path's own start. A lower path, or another reaction altogether, may exist.", "warnings": "The optimiser's points go through the program's interface for dynamics, which can warn of a trajectory's energy whenever the search jumps to an unrelated structure. A real change of electronic state at a given structure shows against its single point, and is then listed as a doubt.", "states": "All of these are r²SCAN+rVV10's, unless a key names another method. An atom's number is its place in the cell, and a bonded neighbour is any atom within about 1.3 times the sum of the covalent radii, which at a saddle can be a mere contact. Energies count from the surface before the step, with any arriving gas far away. An imaginary wavenumber is from DFT's curvature along a direction that the optimiser's model gave, so its size is a lower limit. A slab's gap and edges are those of the whole thin slab at its k-points, surface states and underside included, so they aren't the material's own. Where a molecule has no bound empty level, its LUMO is a state of its box. The dipole is the whole cell's, and is positive where its positive end is on top. Lists of vibrations hold the other atoms still, and so can give a smaller imaginary one. Positions are those of the molecule and the atoms that hold it, with the vacuum along +z."}, "known_errors": ["This method's transition states missed our check against measurements: r²SCAN+rVV10 put 18 of 19, mostly of small molecules on silicon and metals, lower against the gas than experiments do, and was off by 0.38 eV on average (76% of their mean size, or 3.7 decades in a rate at 250 °C), and rev-vdW-DF2 by 0.30 eV (59%). A second check judged r²SCAN+rVV10's mean errors by pass marks that we fixed beforehand. Its measurements are mostly of small molecules, and its desorptions mostly of weakly bound ones, near 200 K. The 55 free-energy barriers to desorption from metals were 22% off, mostly too high, which passes, but is no better than guessing one value for all (rev-vdW-DF2 was 30% off, mostly too low, and misses). Without Au and Ag r²SCAN+rVV10's error is 32%, which would miss. The 31 on bare oxides and graphite were 18% off, which passes (rev-vdW-DF2 was 29% off, and misses). The 20 prefactors of desorption were 1.5 decades off, mostly too high, which only just passes, but is no better than guessing one value for all. The 16 free-energy barriers to a first reaction on metals were 26% off, mostly too low, which misses (rev-vdW-DF2 was 26% off, mostly too low, and misses). The 14 free-energy barriers to a layer's decomposition on metals were 51% off, mostly too high, which misses, and is no better than guessing one value for all (rev-vdW-DF2 was 50% off, and misses). The worst was four times too high, in a perfect layer that left its fragments no free site, and 3 more layers gave no value. The 10 chances that a precursor reacts at a collision were 4.2 decades off, too high in 8, which misses, and is no better than guessing one value for all (rev-vdW-DF2 was 4.0 decades off, too high in 8, and misses). About half of those references are our estimates from the dose that saturates a face, whereas the calculation is for its best site. The 12 chances that H₂ or CH₄ reacts at a collision with a metal were 1.6 decades off, too high in 12, which passes (rev-vdW-DF2 was 1.0 decades off, too high in 10, and passes). The 43 full layers' densities were 27% off, which misses. On metals the outcome was right for 42 of 43 molecules that react on heating, and 18 of 27 that leave whole, which misses. Another 5 of its slowest cases hadn't ended. No rate was checked for a precursor of Mo, Ru or Hf, on a native oxide, or for any precursor on a layer.", "In r²SCAN+rVV10, 39 bound states moved by 0.02 eV on average (1% of the binding), and by 0.2 eV at most. The tops of 34 fastest reactions moved by 0.11 eV (11% of the barrier): four were lower by 0.1 to 0.5 eV, and three were higher, the worst by 0.8 and 1.2 eV. Once a slower reaction's top fell by 0.5 eV, which made it the fastest. Both searches share their potentials and their rules for sites, so they can miss the same path.", "Outside the rates, energies are electronic ones, extrapolated to no smearing, with no zero-point, thermal or entropy terms and no spin–orbit coupling. They hold for this slab and coverage, and the slab's size wasn't varied for this case.", "The face is one ideal slab, without steps, defects or impurities other than any that its description names, and it carries one such molecule in each cell.", "These are calculated steps on ideal slabs, and no forecast of whether or where a film grows, even where the methods agree. A rule that we built on such steps called 22 of 50 published cases of selective deposition rightly (44%), where always saying “no selectivity” gets 25.", "The SiOCH slab may not be in its lowest form. "], "doubts": ["This is one patch of 1.5 nm² of one glass, whose sites differ from each other and from other patches'. It has strained small rings, and hollows about 5 Å deep. Its methyls are all on top, where a real low-k film also has them inside, and often pores."], "binding": {"value": {"quantity": "adsorption energy, which is negative where it binds. With its sign turned it's the barrier to desorption, if none lies in the way of adsorption", "eV": {"r²SCAN+rVV10": -1.13, "HSE06-D3(BJ)": -1.16, "optB88-vdW": -1.14, "rev-vdW-DF2": -1.01, "ωB97M-V": -1.11}, "agreement": "The slab's 5 methods with dispersion agree on the sign, and span 0.15 eV, or 13% of r²SCAN+rVV10's value."}, "relaxed_poses_above_the_lowest_in_r²SCAN+rVV10_eV": "0.00, 0.04, 0.07, 0.19, 0.26, 0.26. These are the relaxations' own energies, before any search for a lower magnetic state.", "held_by": "1 bond between its Al and the face's O and 1 dihydrogen bond between its H and the face's H", "shortest_distances_Å": {"its Al to the face's O": 2.02, "its H to the face's H": 1.65}, "states": {"the surface alone": {"bonded_neighbours_Å": {"Si75": "O73 1.61, O80 1.62, O64 1.62, O89 1.65", "O80": "Si75 1.62, Si79 1.66"}, "bader_charges_e": {"Si75": 3.35, "O80": -1.68}, "gap_eV": {"r²SCAN+rVV10": 6.29, "HSE06-D3(BJ)": 7.33}, "band_edges_from_the_vacuum_eV": {"r²SCAN+rVV10": {"highest_filled": -7.73, "lowest_empty": -1.43}, "HSE06-D3(BJ)": {"highest_filled": -8.57, "lowest_empty": -1.24}}, "dipole_e_Å": -0.13}, "the free molecule": {"bonded_neighbours_Å": {"Al110": "H111 1.59, C116 1.95, C112 1.95"}, "bader_charges_e": {"Al110": 2.32}, "homo_lumo_gap_eV": {"r²SCAN+rVV10": 5.52, "HSE06-D3(BJ)": 6.16}}, "the bound molecule": {"bonded_neighbours_Å": {"Si75": "O73 1.60, O64 1.61, O89 1.64, O80 1.66", "O80": "Si75 1.66, Si79 1.72, Al110 2.02", "Al110": "H111 1.63, C112 1.96, C116 1.96, O80 2.02"}, "bader_charges_e": {"Si75": 3.35, "O80": -1.73, "Al110": 2.39, "sum over the atoms from the gas": 0.06}, "gap_eV": {"r²SCAN+rVV10": 4.58, "HSE06-D3(BJ)": 5.4}, "dipole_e_Å": -0.47}}, "vibrations": {"method": "r²SCAN+rVV10, harmonic, with imaginary wavenumbers written as negative", "moving_atoms": "C2H7AlO", "zero_point_energy_less_the_reactants_eV": 0.07, "wavenumbers_per_cm": [3097, 3078, 3070, 3065, 2999, 2998, 1778, 1453, 1447, 1443, 1439, 1216, 1210, 794, 760, 741, 718, 671, 619, 589, 576, 546, 525, 352, 229, 196, 171, 147, 125, 109, 75, 67, 47]}, "positions_Å": "O64 0.26 9.32 13.27; O73 2.27 9.51 14.86; Si75 1.15 8.50 14.32; Si79 -0.78 6.46 14.93; O80 0.04 7.90 15.40; O89 1.92 7.15 13.79; Al110 -0.29 8.92 17.11; H111 -0.19 10.40 16.43; C112 1.27 8.39 18.16; H113 2.22 8.58 17.64; H114 1.25 7.33 18.42; H115 1.33 8.94 19.10; C116 -2.09 8.39 17.67; H117 -2.35 8.93 18.59; H118 -2.86 8.62 16.93; H119 -2.18 7.32 17.91"}, "reactions": [{"sort": "exchange of its H with the face's O–H", "equation": "O–H* + AlHMe₂ → O–AlMe₂* + H₂", "reacting_bonds": {"where_the_path's_search_began": "at an OH bonded to one Si, with that group's own hydrogen", "bonds_to_form": ["H107–H111", "Al110–O106"], "bonds_to_break": ["O106–H107", "Al110–H111"]}, "outcome": "One saddle was found on the path.", "values": [{"quantity": "barrier, from the bound molecule to the highest saddle", "eV": {"r²SCAN+rVV10": 0.38, "HSE06-D3(BJ)": 0.4, "optB88-vdW": 0.37, "rev-vdW-DF2": 0.37, "ωB97M-V": 0.52}, "agreement": "The slab's 5 methods with dispersion span 0.15 eV, or 39% of r²SCAN+rVV10's value."}, {"quantity": "energy of the highest saddle, from the reactants apart", "eV": {"r²SCAN+rVV10": -0.75, "HSE06-D3(BJ)": -0.76, "optB88-vdW": -0.78, "rev-vdW-DF2": -0.64, "ωB97M-V": -0.59}, "agreement": "The slab's 5 methods with dispersion agree on the sign, and span 0.19 eV, or 25% of r²SCAN+rVV10's value."}, {"quantity": "reaction energy with all the products on the surface, from the reactants apart", "eV": {"r²SCAN+rVV10": -2.0, "HSE06-D3(BJ)": -1.98, "optB88-vdW": -2.09, "rev-vdW-DF2": -1.89, "ωB97M-V": -1.97}, "agreement": "The slab's 5 methods with dispersion agree on the sign, and span 0.20 eV, or 10% of r²SCAN+rVV10's value."}, {"quantity": "reaction energy with the by-product in the gas, from the reactants apart", "eV": {"r²SCAN+rVV10": -1.9, "HSE06-D3(BJ)": -1.87, "optB88-vdW": -2.01, "rev-vdW-DF2": -1.84, "ωB97M-V": -1.87}, "agreement": "The slab's 5 methods with dispersion agree on the sign, and span 0.17 eV, or 9% of r²SCAN+rVV10's value."}, {"quantity": "desorption energy of the by-product, which includes the surface's relaxation afterwards, with no barrier searched for", "eV": {"r²SCAN+rVV10": 0.1, "HSE06-D3(BJ)": 0.11, "optB88-vdW": 0.07, "rev-vdW-DF2": 0.06, "ωB97M-V": 0.1}, "agreement": "The slab's 5 methods with dispersion agree on the sign, and span 0.05 eV, about a value near zero."}], "states": [{"state": "the path's start", "is": "a minimum", "energy_eV": -0.91, "lengths_Å": {"H107–H111": 2.09, "Al110–O106": 2.04, "O106–H107": 0.97, "Al110–H111": 1.62}, "bonded_neighbours_Å": {"O106": "H107 0.97, Si71 1.66, Al110 2.04", "H107": "O106 0.97", "Al110": "H111 1.62, C116 1.96, C112 1.97, O106 2.04", "H111": "Al110 1.62"}, "bader_charges_e": {"O106": -1.51, "H107": 0.63, "Al110": 2.38, "H111": -0.78, "sum over the atoms from the gas": 0.03}, "gap_eV": {"r²SCAN+rVV10": 4.32, "HSE06-D3(BJ)": 5.15}, "dipole_e_Å": -0.5}, {"state": "the saddle", "is": "a saddle", "energy_eV": -0.75, "lengths_Å": {"H107–H111": 1.19, "Al110–O106": 1.93, "O106–H107": 1.13, "Al110–H111": 1.73}, "angles_deg": {"O106–H107–H111": 142, "Al110–H111–H107": 76, "H107–O106–Al110": 69, "H111–Al110–O106": 73}, "imaginary_wavenumber_per_cm": 862, "bonded_neighbours_Å": {"O106": "H107 1.13, Si71 1.63, Al110 1.93", "H107": "O106 1.13, Al110 1.85", "Al110": "H111 1.73, H107 1.85, O106 1.93, C116 1.94, C112 1.95", "H111": "Al110 1.73"}, "bader_charges_e": {"O106": -1.56, "H107": 0.51, "Al110": 2.4, "H111": -0.64}, "gap_eV": {"r²SCAN+rVV10": 4.87, "HSE06-D3(BJ)": 5.71}, "dipole_e_Å": -0.28}, {"state": "the path's end", "is": "a minimum", "energy_eV": -2.0, "lengths_Å": {"H107–H111": 0.75, "Al110–O106": 1.71, "O106–H107": 2.96, "Al110–H111": 2.46}, "bonded_neighbours_Å": {"O106": "Si71 1.59, Al110 1.71", "H107": "H111 0.75", "Al110": "O106 1.71, C116 1.94, C112 1.94", "H111": "H107 0.75"}, "bader_charges_e": {"O106": -1.7, "H107": 0.0, "Al110": 2.42, "H111": -0.01}, "gap_eV": {"r²SCAN+rVV10": 5.23, "HSE06-D3(BJ)": 6.06}, "dipole_e_Å": 0.04}, {"state": "the surface after the step", "is": "a minimum", "lengths_Å": {"Al110–O106": 1.71}, "bonded_neighbours_Å": {"O106": "Si71 1.59, Al110 1.71", "Al110": "O106 1.71, C116 1.94, C112 1.94"}, "bader_charges_e": {"O106": -1.7, "Al110": 2.41}, "gap_eV": {"r²SCAN+rVV10": 5.24, "HSE06-D3(BJ)": 6.06}, "band_edges_from_the_vacuum_eV": {"r²SCAN+rVV10": {"highest_filled": -6.58, "lowest_empty": -1.34}, "HSE06-D3(BJ)": {"highest_filled": -7.19, "lowest_empty": -1.13}}, "dipole_e_Å": -0.03}, {"state": "the leaving gas", "is": "a molecule of H₂", "lengths_Å": {"H107–H111": 0.74}, "bonded_neighbours_Å": {"H107": "H111 0.74", "H111": "H107 0.74"}, "bader_charges_e": {"H107": 0.0, "H111": 0.0}, "homo_lumo_gap_eV": {"r²SCAN+rVV10": 10.91, "HSE06-D3(BJ)": 11.49}}], "vibrations_at_its_top": {"method": "r²SCAN+rVV10, harmonic, with imaginary wavenumbers written as negative", "moving_atoms": "C2H8AlO", "zero_point_energy_less_the_reactants_eV": -0.02, "wavenumbers_per_cm": [3092, 3091, 3080, 3070, 3007, 3000, 2029, 1587, 1448, 1445, 1441, 1436, 1218, 1214, 1172, 1130, 783, 733, 714, 712, 633, 585, 580, 432, 373, 291, 238, 183, 133, 115, 103, 82, 69, 50, 27, -839]}, "positions_Å": {"the saddle": "Si71 10.30 0.69 14.48; O106 11.21 0.80 15.82; H107 11.08 1.53 16.67; Al110 12.85 1.03 16.80; H111 11.67 2.03 17.58; C112 14.15 2.08 15.79; H113 13.69 2.69 15.00; H114 14.91 1.46 15.31; H115 14.68 2.78 16.45; C116 13.30 -0.57 17.80; H117 12.41 -1.08 18.18; H118 13.85 -1.28 17.19; H119 13.94 -0.34 18.66", "the surface after the step": "Si71 10.35 0.70 14.51; O106 11.29 0.81 15.79; Al110 12.84 0.83 16.52; C112 14.17 2.05 15.82; H113 13.81 2.67 14.99; H114 15.05 1.51 15.46; H115 14.53 2.73 16.60; C116 13.12 -0.41 17.97; H117 12.21 -0.59 18.56; H118 13.42 -1.38 17.56; H119 13.92 -0.10 18.65"}}, {"sort": "exchange of its Me with the face's O–H", "equation": "O–H* + AlHMe₂ → O–AlHMe* + CH₄", "reacting_bonds": {"where_the_path's_search_began": "at an OH bonded to one Si, with that group's own hydrogen", "bonds_to_form": ["H107–C116", "Al110–O106"], "bonds_to_break": ["O106–H107", "Al110–C116"]}, "outcome": "One saddle was found on the path.", "values": [{"quantity": "barrier, from the bound molecule to the highest saddle", "eV": {"r²SCAN+rVV10": 0.53, "HSE06-D3(BJ)": 0.54, "optB88-vdW": 0.52, "rev-vdW-DF2": 0.51, "ωB97M-V": 0.65}, "agreement": "The slab's 5 methods with dispersion span 0.14 eV, or 26% of r²SCAN+rVV10's value."}, {"quantity": "energy of the highest saddle, from the reactants apart", "eV": {"r²SCAN+rVV10": -0.6, "HSE06-D3(BJ)": -0.62, "optB88-vdW": -0.62, "rev-vdW-DF2": -0.49, "ωB97M-V": -0.45}, "agreement": "The slab's 5 methods with dispersion agree on the sign, and span 0.17 eV, or 28% of r²SCAN+rVV10's value."}, {"quantity": "reaction energy with all the products on the surface, from the reactants apart", "eV": {"r²SCAN+rVV10": -2.29, "HSE06-D3(BJ)": -2.28, "optB88-vdW": -2.37, "rev-vdW-DF2": -2.16, "ωB97M-V": -2.29}, "agreement": "The slab's 5 methods with dispersion agree on the sign, and span 0.21 eV, or 9% of r²SCAN+rVV10's value."}, {"quantity": "reaction energy with the by-product in the gas, from the reactants apart", "eV": {"r²SCAN+rVV10": -2.08, "HSE06-D3(BJ)": -2.07, "optB88-vdW": -2.15, "rev-vdW-DF2": -2.0, "ωB97M-V": -2.08}, "agreement": "The slab's 5 methods with dispersion agree on the sign, and span 0.15 eV, or 7% of r²SCAN+rVV10's value."}, {"quantity": "desorption energy of the by-product, which includes the surface's relaxation afterwards, with no barrier searched for", "eV": {"r²SCAN+rVV10": 0.21, "HSE06-D3(BJ)": 0.21, "optB88-vdW": 0.22, "rev-vdW-DF2": 0.16, "ωB97M-V": 0.21}, "agreement": "The slab's 5 methods with dispersion agree on the sign, and span 0.06 eV, or 29% of r²SCAN+rVV10's value."}], "states": [{"state": "the saddle", "is": "a saddle", "energy_eV": -0.6, "lengths_Å": {"H107–C116": 1.57, "Al110–O106": 1.91, "O106–H107": 1.13, "Al110–C116": 2.09}, "angles_deg": {"O106–H107–C116": 151, "Al110–C116–H107": 59, "H107–O106–Al110": 69, "C116–Al110–O106": 81}, "imaginary_wavenumber_per_cm": 874, "bonded_neighbours_Å": {"O106": "H107 1.13, Si71 1.63, Al110 1.91", "H107": "O106 1.13, Al110 1.84", "Al110": "H111 1.59, H107 1.84, O106 1.91, C112 1.95, C116 2.09", "C116": "H117 1.09, H119 1.09, H118 1.10, Al110 2.09"}, "bader_charges_e": {"O106": -1.57, "H107": 0.54, "Al110": 2.4, "C116": -0.7}, "gap_eV": {"r²SCAN+rVV10": 4.91, "HSE06-D3(BJ)": 5.72}, "dipole_e_Å": -0.31}, {"state": "the path's end", "is": "a minimum", "energy_eV": -2.29, "lengths_Å": {"H107–C116": 1.09, "Al110–O106": 1.71, "O106–H107": 2.6, "Al110–C116": 2.95}, "bonded_neighbours_Å": {"O106": "Si71 1.59, Al110 1.71", "H107": "C116 1.09", "Al110": "H111 1.58, O106 1.71, C112 1.94", "C116": "H118 1.09, H119 1.09, H117 1.09, H107 1.09"}, "bader_charges_e": {"O106": -1.7, "H107": -0.01, "Al110": 2.4, "C116": -0.04}, "gap_eV": {"r²SCAN+rVV10": 5.45, "HSE06-D3(BJ)": 6.28}, "dipole_e_Å": -0.09}, {"state": "the surface after the step", "is": "a minimum", "lengths_Å": {"Al110–O106": 1.7}, "bonded_neighbours_Å": {"O106": "Si71 1.59, Al110 1.70", "Al110": "H111 1.58, O106 1.70, C112 1.94"}, "bader_charges_e": {"O106": -1.7, "Al110": 2.39}, "gap_eV": {"r²SCAN+rVV10": 5.51, "HSE06-D3(BJ)": 6.35}, "band_edges_from_the_vacuum_eV": {"r²SCAN+rVV10": {"highest_filled": -6.97, "lowest_empty": -1.46}, "HSE06-D3(BJ)": {"highest_filled": -7.58, "lowest_empty": -1.24}}, "dipole_e_Å": -0.16}]}], "rates": {"about": "Rates are by transition-state theory, from each named method's energies on r²SCAN+rVV10's structures, with a value for each temperature. The spread is the range of the methods' logarithms. rev-vdW-DF2 and optB88-vdW are close kin, so their agreement shows little. Gases are ideal, with their translation, rigid rotation, symmetry number and spin. Calculated vibrations are r²SCAN+rVV10's harmonic ones, of the whole molecule and of the surface's light atoms that it engages. A small imaginary one counts as real, and any under 50 cm⁻¹ is raised to that. Estimated vibrations come from a rule of ours, which turns a gas's rigid motions into soft vibrations and is fitted to calculated ones, so their prefactors are only typical ones. On 919 calculated states, most of them outside that fit, it misses the free energy's thermal part by 12% on average (about 13-fold in a rate at 280 °C), and by far more with bulky ligands, so it's shifted to match a like calculated state where there is one. Every site is taken to cover 0.2 nm², to match the calculated one, to ignore its neighbours and to trap each molecule that strikes it while it's empty. Desorption follows from that by detailed balance. “At once” marks a constant over kT/h, about 10¹³ s⁻¹, where this theory fails and no spread is given. A reaction's rate is how fast an unreacted site is converted for good, if that were its only reaction. A product can fall back until its by-product leaves, or until a further step uses it up, which is assumed to take a second. Only the time that a site spends unreacted is counted, so a rate can exceed that step's. The rate includes the wait for a molecule, so it can't exceed the collisions, and methods that all reach that limit may still differ on the barrier. Tunnelling, other conformers and a weakly bound molecule's free gliding are left out, so the spread isn't the whole error. These are single steps on an ideal face, and not rates of growth.", "celsius": [150, 250, 350, 450], "gas_pressure_Pa": 10, "log10_collisions_with_a_site_per_second": [4.5, 4.5, 4.4, 4.4], "the_whole_molecule": {"vibrations": "calculated", "entropy_of_adsorption_J_per_mol_K_at_250_C_and_1_bar": -181, "desorption": {"log10_prefactor_per_second_at_250_C": 17.7, "arrhenius_activation_energy_eV_at_250_C": {"r²SCAN+rVV10": 1.02, "rev-vdW-DF2": 0.89, "optB88-vdW": 1.03, "HSE06-D3(BJ)": 1.05, "ωB97M-V": 0.99}, "log10_rate_constant_per_second": {"r²SCAN+rVV10": [5.5, 7.9, 9.4, 10.5], "rev-vdW-DF2": [7.0, 9.1, 10.5, 11.4], "optB88-vdW": [5.4, 7.8, 9.4, 10.5], "HSE06-D3(BJ)": [5.2, 7.6, 9.2, 10.4], "ωB97M-V": [5.8, 8.1, 9.6, 10.7], "spread": [1.8, 1.5, 1.3, 1.0]}}, "log10_share_of_sites_taken_if_it_did_not_react": {"r²SCAN+rVV10": [-1.0, -3.4, -5.0, -6.1], "rev-vdW-DF2": [-2.5, -4.6, -6.0, -7.0], "optB88-vdW": [-0.9, -3.3, -4.9, -6.1], "HSE06-D3(BJ)": [-0.8, -3.2, -4.8, -6.0], "ωB97M-V": [-1.3, -3.6, -5.2, -6.3], "spread": [1.7, 1.4, 1.2, 1.0]}}, "reactions": [{"equation": "O–H* + AlHMe₂ → O–AlMe₂* + H₂", "vibrations": "calculated", "over_its_transition_state_from_the_bound_molecule": {"log10_prefactor_per_second_at_250_C": 12.8, "arrhenius_activation_energy_eV_at_250_C": {"r²SCAN+rVV10": 0.3, "rev-vdW-DF2": 0.28, "optB88-vdW": 0.28, "HSE06-D3(BJ)": 0.31, "ωB97M-V": 0.43}, "log10_rate_constant_per_second": {"r²SCAN+rVV10": [9.3, 9.9, 10.4, 10.7], "rev-vdW-DF2": [9.5, 10.1, 10.5, 10.8], "optB88-vdW": [9.5, 10.1, 10.5, 10.8], "HSE06-D3(BJ)": [9.1, 9.8, 10.3, 10.6], "ωB97M-V": [7.7, 8.7, 9.3, 9.8], "spread": [1.8, 1.4, 1.2, 1.0]}}, "log10_reverse_rate_constant_per_second": {"r²SCAN+rVV10": [-3.3, -0.6, 1.3, 2.6], "rev-vdW-DF2": [-3.4, -0.6, 1.3, 2.6], "optB88-vdW": [-4.1, -1.2, 0.8, 2.2], "HSE06-D3(BJ)": [-3.0, -0.3, 1.6, 2.9], "ωB97M-V": [-4.9, -1.8, 0.2, 1.7], "spread": [1.9, 1.5, 1.4, 1.2]}, "desorption_of_its_by_product": "at once", "log10_chance_that_a_colliding_molecule_reacts_before_it_leaves": {"r²SCAN+rVV10": [0.0, 0.0, 0.0, -0.2], "rev-vdW-DF2": [0.0, 0.0, -0.3, -0.7], "optB88-vdW": [0.0, 0.0, 0.0, -0.2], "HSE06-D3(BJ)": [0.0, 0.0, 0.0, -0.2], "ωB97M-V": [0.0, -0.1, -0.5, -1.0], "spread": [0.0, 0.1, 0.5, 0.8]}, "log10_rate_per_site_per_second_if_it_were_the_only_reaction": {"r²SCAN+rVV10": [4.5, 4.5, 4.4, 4.2], "rev-vdW-DF2": [4.5, 4.4, 4.2, 3.7], "optB88-vdW": [4.5, 4.5, 4.4, 4.3], "HSE06-D3(BJ)": [4.5, 4.5, 4.4, 4.2], "ωB97M-V": [4.5, 4.4, 3.9, 3.4], "spread": [0.0, 0.1, 0.5, 0.9]}}, {"equation": "O–H* + AlHMe₂ → O–AlHMe* + CH₄", "vibrations": "calculated and estimated", "over_its_transition_state_from_the_bound_molecule": {"log10_prefactor_per_second_at_250_C": 12.6, "log10_rate_constant_per_second": {"r²SCAN+rVV10": [7.4, 8.4, 9.0, 9.5], "rev-vdW-DF2": [7.6, 8.5, 9.2, 9.6], "optB88-vdW": [7.5, 8.5, 9.1, 9.6], "HSE06-D3(BJ)": [7.3, 8.3, 9.0, 9.5], "ωB97M-V": [5.9, 7.2, 8.0, 8.7], "spread": [1.7, 1.3, 1.2, 0.9]}}, "log10_rate_per_site_per_second_if_it_were_the_only_reaction": {"r²SCAN+rVV10": [4.5, 4.4, 3.9, 3.4], "rev-vdW-DF2": [4.4, 3.8, 3.1, 2.6], "optB88-vdW": [4.5, 4.4, 4.0, 3.5], "HSE06-D3(BJ)": [4.5, 4.4, 4.0, 3.5], "ωB97M-V": [4.2, 3.5, 2.8, 2.3], "spread": [0.3, 0.9, 1.2, 1.2]}}]}, "run_times": ["placing of the adsorbate's starts, by geometry alone: 3 s on 4 vCPUs (AMD EPYC).", "relaxations with a learned potential, and not DFT, 2 runs (119 atoms): 1 to 45 s each on one shared H100.", "anneals by molecular dynamics, and relaxations with a learned potential, and not DFT, 3 runs (114 to 119 atoms): 46 to 75 s each on one shared H100.", "search for poses with the learned potential PET-MAD-S 1.6.0 and D3 (119 atoms): 1,558 s on 16 vCPUs (Intel Xeon).", "r²SCAN+rVV10 relaxation, with the learned potential PET-MAD choosing the steps, 14 runs (109 to 119 atoms): 37 to 362 s each on 16 vCPUs (AMD EPYC, Intel Xeon).", "r²SCAN+rVV10 single point, with a search for lower electronic states, 15 runs (109 to 119 atoms): 43 to 243 s each on 16 vCPUs (AMD EPYC, Intel Xeon).", "r²SCAN+rVV10 relaxation of a molecule in the DFT code, with the learned potential PET-MAD choosing the steps, 3 runs (2 to 10 atoms): 14 to 58 s each on 8 vCPUs (AMD EPYC, Intel Xeon).", "r²SCAN+rVV10 single point of a molecule in the DFT code, with a search for lower electronic states, 3 runs (2 to 10 atoms): 33 to 115 s each on 8 vCPUs (Intel Xeon).", "search for the step's paths with the learned potential PET-MAD and D3(BJ), 2 runs (119 atoms): 1,847 to 4,832 s each on 16 vCPUs (AMD EPYC, Intel Xeon).", "first guesses at the step's saddles with the learned potential PET-MAD and D3(BJ), 2 runs (119 atoms): 410 to 491 s each on 16 vCPUs (AMD EPYC, Intel Xeon).", "searches for saddles and their ends with a learned potential, and not DFT, 6 runs (119 atoms): 29 to 237 s each on one shared H100.", "turning groups about their bonds, with no energies, 2 runs: 3 s each on 4 vCPUs (Intel Xeon).", "checks of the proposed structures with the learned potential PET-MAD and D3(BJ), 2 runs (119 atoms): 322 to 589 s each on 8 vCPUs (AMD EPYC).", "r²SCAN+rVV10 search for saddles and their ends in the DFT code, with the learned potential PET-MAD choosing the steps, 2 runs (119 atoms): 691 to 1,794 s each on 32 vCPUs (AMD EPYC, Intel Xeon).", "rev-vdW-DF2 single point of a molecule in the DFT code, with a search for lower electronic states, 3 runs (2 to 10 atoms): 33 to 62 s each on 8 vCPUs (Intel Xeon).", "optB88-vdW single point of a molecule in the DFT code, with a search for lower electronic states, 3 runs (2 to 10 atoms): 33 to 56 s each on 8 vCPUs (Intel Xeon).", "HSE06-D3(BJ) single point of a molecule in the DFT code, with a search for lower electronic states, 3 runs (2 to 10 atoms): 32 to 106 s each on 8 vCPUs (Intel Xeon).", "ωB97M-V single point of a molecule in the DFT code, with a search for lower electronic states, 3 runs (2 to 10 atoms): 44 to 87 s each on 8 vCPUs (AMD EPYC, Intel Xeon).", "rev-vdW-DF2 single point, with a search for lower electronic states, 2 runs (109 to 119 atoms): 36 to 103 s each on 16 vCPUs (AMD EPYC, Intel Xeon).", "optB88-vdW single point, with a search for lower electronic states, 2 runs (109 to 119 atoms): 33 to 91 s each on 16 vCPUs (AMD EPYC, Intel Xeon).", "HSE06-D3(BJ) single point, with a search for lower electronic states (109 atoms): 15 s on one H200.", "ωB97M-V single point, with a search for lower electronic states (109 atoms): 31 s on one H200.", "rev-vdW-DF2 single points on 4 structures in the DFT code, with a search for lower electronic states, 2 runs (119 atoms): 465 to 515 s each on 16 vCPUs (Intel Xeon).", "optB88-vdW single points on 4 structures in the DFT code, with a search for lower electronic states, 2 runs (119 atoms): 356 to 816 s each on 16 vCPUs (Intel Xeon).", "HSE06-D3(BJ) single points on 4 structures in the DFT code, with a search for lower electronic states, 2 runs (119 atoms): 937 to 2,142 s each on 16 vCPUs (AMD EPYC, Intel Xeon).", "ωB97M-V single points on 4 structures in the DFT code, with a search for lower electronic states, 2 runs (119 atoms): 3,982 to 4,290 s each on 16 vCPUs (Intel Xeon).", "r²SCAN+rVV10 force constants by finite differences in the DFT code, 7 runs (109 to 119 atoms): 56 to 2,391 s each on 16 vCPUs (AMD EPYC, Intel Xeon).", "r²SCAN+rVV10 force constants by finite differences in the DFT code, 2 runs (2 to 10 atoms): 48 to 355 s each on 8 vCPUs (Intel Xeon).", "HSE06-D3(BJ) single point, with a search for lower electronic states (119 atoms): 204 s on 16 vCPUs (AMD EPYC).", "ωB97M-V single point, with a search for lower electronic states (119 atoms): 1,350 s on 16 vCPUs (Intel Xeon)."]}